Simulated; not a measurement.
{"material": "I4₁md NbP(001) on Fd-3m ZrMo₂(100)", "family": "joints between two conductors", "design": {"substrate": "ZrMo2", "film": "NbP", "fit": 1}, "method": "One abrupt interface between two stoichiometric slabs in vacuum, at 0 K, with the film strained to the substrate. Indices are on the axes of each space group's standard setting. Each crystal was relaxed beforehand in r²SCAN+rVV10 in VASP. The learned potential PET-MAD ranked its faces and endings, and with D3 chose the arrangement, and but for magnetic metals and some other magnets set the film's thinning and inner displacements and each slab's far face, which DFT holds as they are. On earlier builds of our DFT code (PAW, 480 eV, dipole correction), r²SCAN+rVV10 first relaxed up to 6 Å on each side of the interface, and the same atoms of each slab alone, for up to three pairs of endings. The reported pair is the one that then had the highest work of separation less the cost of its two cuts, which is the potential's less what the bare slabs gain in DFT. The (001) of NbP is cut with its metal outermost. Wherever its bare slab's outer plane isn't yet wholly of P, the method starts that slab again with its outer bilayer slid and turned over, so that each Nb lies over an atom of P in the next bilayer, and each P over one of Nb. The film is then joined to the substrate again. PET-MAD, with D3, tries 48 placings of the two relaxed slabs as rigid bodies, and r²SCAN+rVV10 relaxes the best. That cell ends 0.53 J/m² below the first, so it's reported, and its positions from the learned potential are that placing's. In the reported joined cell, NbP's outer plane is wholly of P. The other bare slab is the search's own, and may not be its lowest.", "check_against_measurements": {"summary": "The works were compared with published values for 30 pairs. The 6 pairs of solid elements, whose values rest on estimated surface energies, were 0.27 J/m² off (root mean square), but the 24 of a metal on a carbide, nitride or boride, mostly measured as liquid drops and then raised by 28% (the median by which the solid metals' calculated surface energies exceed their liquids' measured surface tensions), were 1.3 J/m² too high on average, and their differences hardly beat predicting none (1.15 against 1.26 J/m²). The work functions of 41 faces, nearly all of elements, were 0.31 eV off, and 0.11 eV too low on average. Works between other compounds, and the distance, are unchecked. About a fifth of the library was added after this comparison: most of its magnets, ordered alloys and semimetals, every crystal of over 24 atoms, and those with Pr, Nd or a noble gas.", "properties": {"work of separation": {"bar": "missed, with an error in a change of 1.18 J/m², against a bar of 0.45 and 1.44 for predicting no change", "least_change_taken_as_resolved": "1.45 J/m²"}, "contact potential": {"bar": "missed, with an error in a change of 0.41 eV, against a bar of 0.30 and 0.82 for predicting no change", "least_change_taken_as_resolved": "0.45 eV"}}}, "warnings": ["Nothing tests how far the two crystals would react in time, or whether this interface could be grown. Other faces, endings or oxygen contents can give very different values."], "caution": "Some of these results are doubtful; see the notes after them.", "substrate": {"formula": "ZrMo2", "space_group": "Fd-3m", "lattice_lengths_A": [7.587, 7.587, 7.587], "face": "(100)", "cells_in_the_ending": 1, "outer_planes_before_relaxing": "Mo₂, Zr at 0.9 Å, Mo₂ at 1.9 Å, Zr at 2.8 Å", "on_the_relaxed_bare_face": "each element's outermost atom lies at a depth of 0.0 Å for Mo and 0.8 Å for Zr", "bare_work_function_eV": 3.93}, "film": {"formula": "NbP", "space_group": "I4_1md", "lattice_lengths_A": [3.334, 3.334, 11.399], "face": "(001)", "cells_in_the_ending": 1, "outer_planes_before_relaxing": "Nb, P at 0.9 Å, Nb at 2.8 Å", "on_the_relaxed_bare_face": "each element's outermost atom lies at a depth of 0.0 Å for P and 0.8 Å for Nb", "note": "The lattice lengths are the unstrained crystal's, and the bare levels the strained film's.", "bare_work_function_eV": 4.59}, "fit": "5 cells of NbP(001) on 2 of ZrMo₂(100), with [120] along [001], in 57.6 Å² and 92 atoms; the film is strained by +1.8% and +1.8% in the plane and −1.6% along its normal", "values": {"work_of_separation_J_per_m2": 3.8, "shortest_distance_across_A": 2.37, "contact_potential_eV": 0.66}, "standard_errors": {}, "definitions": {"work_of_separation_J_per_m2": "The energy to part the interface into two relaxed slabs, with the film still strained.", "shortest_distance_across_A": "The shortest distance between an atom of the substrate and one of the film.", "contact_potential_eV": "The film's work function less the substrate's, on the bare faces that join."}, "search": ["the learned potential PET-MAD, with D3's dispersion, relaxed 32 placings of 2 pairs of endings, and has a work of separation of 4.91 J/m² for the first joined cell, against its own bare slabs", "ZrMo₂ ends, before relaxing and in one cell of its face, in Mo₂, Zr at 0.9 Å, Mo₂ at 1.9 Å, Zr at 2.8 Å", "NbP ends, before relaxing and in one cell of its face, in Nb, P at 0.9 Å, Nb at 2.8 Å"], "other_endings": ["ranked 0.56 J/m² behind, before the first pair was started again, was the pair with ZrMo₂ ending in Zr, Mo₂ at 0.9 Å, Zr at 1.9 Å, Mo₂ at 2.8 Å", "only the first pair of endings was started again, so the others' values aren't given"], "bonding": "shortest distance across 2.37 Å (P–Mo, the film's atom first); contacts within 1.17 times their covalent radii and 0.7 Å of both atoms' shortest: P–Mo 13.9 per nm² at 2.37–2.64 Å, P–Zr 6.9 per nm² at 2.81–2.84 Å, Nb–Mo 6.9 per nm² at 2.88–2.90 Å", "structure": {"cell_A": [[5.365, 5.365, 0.0], [-5.365, 5.365, 0.0], [0.0, 0.0, 40.32]], "symbols": "Zr Mo Mo Zr Mo Mo Zr Mo Mo Zr Mo Mo Zr Mo Mo Zr Mo Mo Zr Mo Mo Zr Mo Mo Zr Mo Mo Zr Mo Mo Zr Mo Mo Zr Mo Mo Zr Mo Mo Zr Mo Mo P Nb P Nb P Nb P Nb P Nb P Nb P Nb P Nb P Nb P Nb P Nb P Nb P Nb P Nb P Nb P Nb P Nb P Nb P Nb P Nb P Nb P Nb P Nb P Nb P Nb", "substrate_atoms": 42, "positions_from_the_learned_potential_A": [[0.04, 2.69, 7.33], [-2.68, 6.61, 8.1], [2.7, 4.12, 8.1], [-5.35, 5.36, 8.99], [1.35, 2.68, 9.92], [-1.33, 8.05, 9.91], [-2.68, 5.37, 10.85], [0.0, 4.03, 11.78], [0.0, 1.33, 11.78], [-2.68, 8.05, 12.73], [-1.34, 5.36, 13.67], [-4.02, 5.36, 13.67], [-0.0, 2.68, 14.61], [-2.69, 6.7, 15.58], [2.68, 4.03, 15.58], [5.36, 5.36, 16.5], [1.35, 2.68, 17.47], [-1.35, 8.05, 17.47], [-2.69, 5.36, 18.43], [-0.0, 4.02, 19.1], [0.0, 1.1, 19.26], [0.04, 8.05, 7.33], [2.69, 6.61, 8.1], [-2.66, 4.12, 8.1], [0.01, 5.36, 8.99], [1.35, 8.05, 9.92], [-1.33, 2.68, 9.91], [2.69, 5.37, 10.85], [0.0, 9.39, 11.78], [0.0, 6.7, 11.78], [2.68, 8.05, 12.73], [4.02, 5.36, 13.67], [1.34, 5.36, 13.67], [-0.0, 8.05, 14.61], [2.68, 6.7, 15.58], [-2.69, 4.03, 15.58], [-0.0, 5.36, 16.53], [1.35, 8.05, 17.47], [-1.35, 2.68, 17.47], [2.68, 5.37, 18.43], [-0.0, 9.62, 19.26], [-0.01, 6.7, 19.1], [-0.32, 9.62, 32.99], [1.82, 8.55, 32.14], [3.43, 3.72, 30.21], [0.21, 8.01, 29.27], [2.89, 5.33, 27.39], [-0.33, 9.63, 26.48], [4.5, 5.87, 24.6], [-4.08, 4.8, 23.76], [3.43, 3.73, 21.07], [-3.01, 6.95, 21.88], [0.75, 6.4, 32.99], [2.9, 5.33, 32.14], [-0.86, 5.87, 30.21], [1.28, 4.79, 29.27], [-1.4, 7.48, 27.39], [0.75, 6.41, 26.48], [0.21, 8.02, 24.6], [2.36, 6.94, 23.76], [2.35, 6.95, 21.07], [1.28, 4.8, 21.88], [-2.47, 5.33, 32.99], [-0.32, 4.25, 32.14], [-4.08, 4.79, 30.21], [-1.94, 3.72, 29.27], [0.75, 1.04, 27.39], [-2.47, 5.33, 26.48], [-3.01, 6.94, 24.6], [-0.86, 5.87, 23.76], [0.21, 2.66, 21.07], [0.21, 8.02, 21.88], [-1.4, 2.11, 32.99], [0.75, 1.04, 32.14], [2.36, 6.94, 30.21], [4.5, 5.87, 29.27], [1.82, 8.55, 27.39], [-1.4, 2.12, 26.48], [-1.94, 3.73, 24.6], [0.21, 2.65, 23.76], [-0.87, 5.87, 21.07], [-1.94, 3.73, 21.88], [1.82, 3.18, 32.99], [-1.4, 7.47, 32.14], [0.21, 2.65, 30.21], [-3.01, 6.94, 29.27], [-0.33, 4.26, 27.39], [1.82, 3.19, 26.48], [1.28, 4.8, 24.6], [3.43, 3.72, 23.76], [-4.08, 4.8, 21.07], [4.5, 5.88, 21.88]], "relaxed_positions_A": [[0.04, 2.69, 7.33], [-2.68, 6.61, 8.1], [2.7, 4.12, 8.1], [-5.35, 5.36, 8.99], [1.35, 2.68, 9.92], [-1.33, 8.05, 9.91], [-2.68, 5.37, 10.85], [0.0, 4.03, 11.78], [0.0, 1.33, 11.78], [-2.68, 8.05, 12.73], [-1.34, 5.36, 13.67], [-4.02, 5.36, 13.67], [0.01, 2.68, 14.61], [-2.66, 6.69, 15.58], [2.68, 4.03, 15.59], [5.38, 5.37, 16.52], [1.37, 2.68, 17.47], [-1.33, 8.0, 17.4], [-2.64, 5.36, 18.63], [-0.14, 4.07, 19.29], [0.23, 1.28, 19.29], [0.04, 8.05, 7.33], [2.69, 6.61, 8.1], [-2.66, 4.12, 8.1], [0.01, 5.36, 8.99], [1.35, 8.05, 9.92], [-1.33, 2.68, 9.91], [2.69, 5.37, 10.85], [0.0, 9.39, 11.78], [0.0, 6.7, 11.78], [2.68, 8.05, 12.73], [4.02, 5.36, 13.67], [1.34, 5.36, 13.67], [0.01, 8.05, 14.6], [2.71, 6.7, 15.59], [-2.68, 4.04, 15.58], [0.03, 5.35, 16.52], [1.39, 8.09, 17.4], [-1.31, 2.67, 17.48], [2.72, 5.35, 18.61], [-0.2, 9.38, 19.21], [0.3, 6.7, 19.22], [-0.46, 9.64, 32.9], [1.69, 8.56, 32.06], [3.29, 3.74, 30.13], [0.07, 8.03, 29.19], [2.76, 5.35, 27.31], [-0.46, 9.64, 26.4], [4.35, 5.89, 24.5], [-4.23, 4.81, 23.65], [3.27, 3.69, 20.82], [-3.13, 6.97, 21.83], [0.61, 6.42, 32.9], [2.76, 5.34, 32.06], [-1.0, 5.88, 30.13], [1.15, 4.81, 29.19], [-1.54, 7.49, 27.31], [0.61, 6.42, 26.4], [0.07, 8.03, 24.51], [2.2, 6.95, 23.64], [2.22, 7.02, 20.81], [1.19, 4.86, 21.74], [-2.6, 5.34, 32.9], [-0.46, 4.27, 32.06], [-4.22, 4.81, 30.13], [-2.07, 3.73, 29.19], [0.61, 1.06, 27.31], [-2.61, 5.35, 26.4], [-3.13, 6.96, 24.51], [-0.99, 5.89, 23.65], [0.07, 2.67, 21.19], [0.07, 8.03, 21.76], [-1.53, 2.13, 32.9], [0.61, 1.05, 32.06], [2.22, 6.95, 30.13], [4.37, 5.88, 29.19], [1.68, 8.57, 27.31], [-1.54, 2.13, 26.4], [-2.09, 3.74, 24.51], [0.07, 2.67, 23.71], [-1.09, 5.86, 20.95], [-2.1, 3.73, 21.83], [1.69, 3.2, 32.9], [-1.53, 7.49, 32.06], [0.07, 2.66, 30.13], [-3.14, 6.95, 29.19], [-0.46, 4.28, 27.31], [1.68, 3.2, 26.4], [1.16, 4.81, 24.5], [3.31, 3.75, 23.64], [-4.14, 4.83, 20.94], [4.3, 5.84, 21.74]], "largest_force_eV_per_A": 0.031}, "notes_on_the_results": {"warnings": ["The joined cell has rearranged, moving an atom of Nb in NbP by 2.0 Å, and another search could end elsewhere.", "Alone, the slab of NbP has rearranged, moving an atom of Nb by 2.0 Å, much as in the joined cell. Its bare levels are that slab's, and the work is measured against it.", "The new slab is one more start, and not a search of the face's reconstructions, and the second joined cell is one more placing. A lower joined cell would have a higher work, and could have another line-up and dipole. The comparison with measurements had each search's own bare slabs and joined cell, so it doesn't test a work that is found this way.", "The pairs of endings were ranked before this one was started again, and another could come first if it were too. The standard errors don't allow for that, or for a tie between endings."]}, "run_times": ["structure search with the learned potential PET-MAD and D3 (92 atoms): 147 s on 16 vCPUs (AMD EPYC).", "r²SCAN+rVV10 relaxation of a slab in our DFT code, 5 runs (42 to 92 atoms): 54 to 213 s each on 16 vCPUs (AMD EPYC).", "r²SCAN+rVV10 single point of a slab in our DFT code, 5 runs (42 to 92 atoms): 30 to 162 s each on 16 vCPUs (AMD EPYC, Intel Xeon).", "r²SCAN+rVV10 single point of a slab in our DFT code, 2 runs (92 atoms): 83 to 199 s each on 16 vCPUs (AMD EPYC, Intel Xeon).", "r²SCAN+rVV10 single point of a slab in our DFT code, 3 runs (42 to 50 atoms): 33 to 95 s each on 8 vCPUs (AMD EPYC, Intel Xeon).", "r²SCAN+rVV10 relaxation of a slab in our DFT code (50 atoms): 79 s on 8 vCPUs (AMD EPYC).", "search of a film's placings with the learned potential PET-MAD and D3 (92 atoms): 76 s on 16 vCPUs (AMD EPYC).", "r²SCAN+rVV10 relaxation of a slab in our DFT code (92 atoms): 133 s on 16 vCPUs (AMD EPYC)."]}